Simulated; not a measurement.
{"step": "CHCHCCCH* → C2H2* + CHCC*", "face": "CoSi₂(110)", "about": "Part of a network of reactions for the thermal atomic layer deposition of CoSi2 on itself. The slab was cut from the crystal at rev-vdW-DF2's lattice (a = 5.349 Å), and is 7.6 Å thick, with its lowest 60% of atoms held and Co and Si outermost. In rev-vdW-DF2 its surface energy is 16% above that of the lowest face that was tried, (111), at chemical potentials midway between those of the film's equilibria with its two neighbouring solids. In rev-vdW-DF2's tests of this slab with Cl, CO and an adatom, a finer k-mesh than the energies' moved an energy of adsorption by up to 0.03 eV (1.8%), a wider cell (where the site was the same) by 0.02 eV (1.3%), and more held layers by 0.03 eV (1.8%), where the percentages are of those energies' mean size.", "method": "Plane-wave PAW DFT in our DFT code. rev-vdW-DF2 made the structures and vibrations, from starts that learned potentials proposed, and r²SCAN+rVV10, optB88-vdW and RPBE are single points on those structures. optB88-vdW is close kin to rev-vdW-DF2, so their agreement shows little, and RPBE has no dispersion, so it binds large fragments too weakly. A star marks what is adsorbed. Each fragment is alone in its cell on a clean face, where a film that grows is crowded and rough. Energies are electronic, with no zero-point energy unless they say so. The slab is Co30Si60, with its lowest 54 atoms held, in a cell of 1.21 nm² by 22.5 Å, with a dipole correction. Its k-mesh is 2×2 shifted for structures and 3×3 shifted for energies, which are extrapolated from a Gaussian smearing of 0.2 eV. Each energy had a search for lower electronic states. rev-vdW-DF2's also tested for a magnet, and the other methods have spin only where it found one. Wavenumbers are with the slab held still, so by the reduced mass the stretch of a bond to one of its atoms is too low, by up to about half where that atom is much the lighter. Reactants and products are each at their lowest found, and apart, from runs that aren't among those timed here. Atoms count as bonded within 1.22 times the sum of their covalent radii plus 0.1 Å, and hollows of different stacking aren't told apart.", "search": "The learned potential PET-MAD began 18 scans and 40 guesses with the bonds half made, and refined the lowest, which it also tried at 24 other places. Another learned potential climbed from 32 copies of the lowest tops. DFT tried 4 of the lowest paths, and a lower one may exist. Moves between sites and conformers are taken to be faster than the step. One calculator jumped between all these structures, which is the likely cause of any warning on its trajectory's energy.", "known_errors": ["Against 15 barriers of small molecules on Ru, Rh, Ir and NiAl, derived from measurements (three are those of functionals that match molecular beams, one of them RPBE), the mean absolute error was 0.41 eV (46% of the mean size) in rev-vdW-DF2, 0.50 (55%) in r²SCAN+rVV10, 0.35 (39%) in optB88-vdW and 0.16 (18%) in RPBE. On average rev-vdW-DF2 put the 7 from the gas 0.56 eV (77%) too low, the 5 splittings on the surface 0.29 eV (31%) too low and the 3 recombinations 0.28 eV (22%) too high. In rev-vdW-DF2, 29 differences between them of over 0.2 eV (0.87 on average) were 58% off, and 86% had the right sign. So rev-vdW-DF2 missed our pass mark (0.2 eV and 25%, with differences under 50% off and 85% right in sign). RPBE met it. Trends between faces are barely tested. No measured case had a halogen, a precursor or a large ligand, or was on Mo or a silicide.", "A random 162 steps were searched again on PET-MAD alone, about three times as hard and from another seed. In rev-vdW-DF2 its top was over 0.1 eV lower (about 14% of a typical barrier) in 24, and that much higher in 11. Only 10 of the lower ones were converged saddles that lead to the products, and those were at most 0.5 eV lower.", "As a test of the program alone, VASP made r²SCAN+rVV10 single points on the same structures for 1099 steps of smaller fragments without spin. Its barriers differed from our DFT code's by a mean 0.004 eV (0.6% of their mean size), and by at most 0.03."], "outcome": "The top is a saddle that was converged on DFT's forces, with a negative curvature along its mode. DFT relaxations from its two sides gave the structures before and after it. Those could stop at 0.05 eV/Å, so either may be a shelf and no true minimum.", "top_above_the_reactants_eV": {"rev-vdW-DF2": 1.52, "r²SCAN+rVV10": 1.37, "optB88-vdW": 1.66, "RPBE": 1.56, "range": "0.29 eV, 19% of their mean size (0.29 eV without RPBE)"}, "reaction_energy_eV": {"rev-vdW-DF2": 0.16, "r²SCAN+rVV10": -0.2, "optB88-vdW": 0.31, "RPBE": 0.23, "range": "0.51 eV, 227% of their mean size (0.51 eV without RPBE)", "signs": "differ"}, "rates": {"about": "By transition-state theory, at kT/h over the highest in free energy of the top and the two sides, with no tunnelling, diffusion or count of equivalent paths. Where two fragments meet, a constant is per site, and is to be multiplied by both coverages. The adsorbate's atoms vibrate harmonically on a rigid slab, with imaginary modes and those under 50 cm⁻¹ raised to that, which understates the entropy of what is loosely bound.", "°C": [200, 300, 400], "forward": {"rev-vdW-DF2_zero_point_change_to_the_top_eV": -0.09, "rev-vdW-DF2_prefactor_over_the_top_at_300_°C_per_s": "1.7e+13", "log10_rate_constant_per_s": {"rev-vdW-DF2": [-2.1, 0.7, 2.6], "r²SCAN+rVV10": [-0.5, 2.0, 3.7], "optB88-vdW": [-3.6, -0.6, 1.5], "RPBE": [-2.6, 0.3, 2.3], "range": [3.1, 2.6, 2.2], "range_without_RPBE": [3.1, 2.6, 2.2]}}, "backward": {"rev-vdW-DF2_zero_point_change_to_the_top_eV": -0.03, "rev-vdW-DF2_prefactor_over_the_top_at_300_°C_per_s": "6.4e+12", "log10_rate_constant_per_s": {"rev-vdW-DF2": [-1.4, 1.1, 2.9], "r²SCAN+rVV10": [-3.6, -0.7, 1.4], "optB88-vdW": [-1.2, 1.3, 3.0], "RPBE": [-1.1, 1.4, 3.1], "range": [2.5, 2.1, 1.7], "range_without_RPBE": [2.4, 2.0, 1.6]}}}, "in_rev-vdW-DF2": {"apart": {"CHCHCCCH*": "C to 1 Co and 1 Si (×2); C to 1 Co; C to 2 Si", "C2H2*": "C to 1 Co and 1 Si (×2)", "CHCC*": "C to 1 Co and 1 Si (×2)"}, "along_the_path": {"before": {"eV_against_the_top_on_the_structures_mesh": -1.22, "parting_C4–C5_Å": 1.48, "bonded": "C to 1 Co and 1 Si (×3); C to 1 Si; C to 1 Co"}, "top": {"eV_against_the_top_on_the_structures_mesh": 0.0, "parting_C4–C5_Å": 2.2, "bonded": "C to 1 Co and 1 Si (×4); C to 2 Si"}, "after": {"eV_against_the_top_on_the_structures_mesh": -0.25, "parting_C4–C5_Å": 2.88, "bonded": "C to 1 Co and 1 Si (×4); C to 2 Si"}}, "at_the_top": {"bonds_to_the_slab_Å": {"C1–Si(s)": [1.89], "C1–Co(s)": [2.07], "C3–Co(s)": [2.14], "C3–Si(s)": [2.32], "C4–Si(s)": [1.92, 1.99], "C5–Co(s)": [1.96], "C5–Si(s)": [2.03], "C7–Si(s)": [1.89], "C7–Co(s)": [2.04]}, "own_bonds_Å": {"C1–H2": 1.09, "C1–C3": 1.37, "C3–C4": 1.32, "C5–H6": 1.1, "C5–C7": 1.4, "C7–H8": 1.1}, "bader_charge_e": -3.08, "bader_charges_e": {"C1": -0.69, "H2": 0.09, "C3": -0.33, "C4": -0.95, "C5": -0.56, "H6": 0.08, "C7": -0.77, "H8": 0.06}, "work_function_eV": {"clean": 5.09, "with_it": 4.67}, "d_band_centre_of_the_bonded_atoms_when_clean_eV": -1.17, "largest_move_of_a_slab_atom_Å": 0.31, "wavenumbers_cm-1": "68i 233 243 306 334 348 367 458 479 516 583 597 715 760 878 999 1022 1104 1164 1252 1707 2987 3034 3036", "structure_Å": "C1 0.00 0.00 1.51; H2 -0.53 0.17 2.45; C3 0.91 -1.01 1.36; C4 1.98 -1.77 1.20; C5 3.57 -0.30 1.58; H6 4.00 -0.75 2.48; C7 3.11 1.02 1.54; H8 3.32 1.65 2.42; Co(s) -0.79 -1.28 0.09; Si(s) -0.28 1.12 0.02; Si(s) 1.04 -2.78 -0.14; Si(s) 3.64 -1.69 0.10; Co(s) 4.44 0.58 0.07; Si(s) 2.44 1.96 0.05"}}, "doubts": ["Some of these results are doubtful; see the notes after them."], "notes_on_the_results": {"doubts": ["CHCHCCCH* moves distant atoms of the slab by up to 0.44 Å, so its energy may include a change of the face itself."]}, "run_times": ["a search for a fragment's poses with the learned potential PET-MAD (98 atoms): 875 s on 16 vCPUs (AMD EPYC).", "a search for a step's saddles with the learned potential PET-MAD (98 atoms): 992 s on 16 vCPUs (AMD EPYC).", "rev-vdW-DF2 search for a saddle and its ends in our DFT code, with the learned potential PET-MAD choosing the steps, 2 runs (98 atoms): 921 to 2,171 s each on 16 vCPUs (Intel Xeon).", "rev-vdW-DF2 relaxation of a slab in our DFT code (90 atoms): 25 s on 16 vCPUs (AMD EPYC).", "rev-vdW-DF2 single point on a slab in our DFT code, with a search for lower electronic states, 3 runs (90 to 98 atoms): 28 to 221 s each on 16 vCPUs (AMD EPYC).", "r²SCAN+rVV10 single point on a slab in our DFT code, with a search for lower electronic states, 2 runs (90 to 98 atoms): 131 to 234 s each on 16 vCPUs (AMD EPYC, Intel Xeon).", "optB88-vdW single point on a slab in our DFT code, with a search for lower electronic states, 2 runs (90 to 98 atoms): 46 to 99 s each on 16 vCPUs (Intel Xeon).", "RPBE single point on a slab in our DFT code, with a search for lower electronic states, 2 runs (90 to 98 atoms): 50 to 97 s each on 16 vCPUs (Intel Xeon).", "searches for saddles and their ends with a learned potential, and not DFT (98 atoms): 23 s on one shared H100.", "rev-vdW-DF2 force constants of an adsorbate by finite differences in our DFT code, 2 runs (98 atoms): 299 to 673 s each on 16 vCPUs (AMD EPYC, Intel Xeon)."]}